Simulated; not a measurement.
{"property": "capture of carriers at a defect's level", "host": "monoclinic HfO₂", "formula": "HfO2", "space_group": "P2_1/c", "defect": "Si on a site of Hf next to an interstitial N", "symbol": "Si_Hf–N_i", "level": "(+2/+1)", "method": "Every value is calculated by DFT, and not measured, in our plane-wave PAW DFT code. Each is under its method's name: the screened hybrid HSE06; DD-r²SCAN, which is r²SCAN with a share of 1/ε∞ = 0.22 of unscreened exact exchange; the middle-range hybrid HISS; or plain r²SCAN, whose gap is too narrow. The cell has 144 sites, on r²SCAN's lattice, with one mean-value k-point and smooth cutoffs centred on 510 eV (HSE06 and HISS) and 540 eV (DD-r²SCAN and r²SCAN). Each charge's start came from a search of many sites, shapes and spins in r²SCAN and HSE06, on an earlier build. HSE06 relaxed those starts. To find two states that a downhill path joins, one charge's structure is then given the other charge and relaxed. Each method relaxed both states at those spins, and followed each along the line through the minima, with closed shells kept unpolarised. Lower electronic states were searched for at both minima's structures, and not at the other points. The points take a looser SCF tolerance than the default, which moved a test's energy by under 0.2 meV. Where the carrier leaves its orbital on the defect, the difference of the two curves is extended as a straight line. Levels have Kumagai and Oba's correction (Phys. Rev. B 89, 195205), and count from that method's own band edges. The ions beyond the cell are added, as a second vibration that a point charge displaces, to the relaxation energies, Huang–Rhys factors, light, barriers and cross-sections. Cross-sections follow Alkauskas, Yan and Van de Walle (Phys. Rev. B 90, 075202), on each method's anharmonic curves. All take HSE06's electron–phonon coupling with the bands within 26 meV of the edge, uncorrected for the cell's charge, and a point charge's Sommerfeld factor at HSE06's harmonic mean mass. That analysis is by our own code. There is no spin–orbit coupling, dispersion term, vibrational entropy or narrowing of the gap by vibrations.", "lab_check": {"result": "This kind missed most of the marks that were set before it was compared with measurements. Only its levels passed. The figures are HSE06's, mostly for Si, Ge and GaN, and no gate oxide or silicon nitride was checked.", "levels": "Passed in HSE06 and DD-r²SCAN, and missed in the other two. 55 of 57 were found, and missed by 0.13 eV on average (10% of the gap), and by up to 0.67. DD-r²SCAN's missed by 0.13, HISS's by 0.18 and r²SCAN's by 0.28. Differences within a host missed by 0.14 eV, which is 90% of their mean size, though those over 0.2 eV had the right sign in 93% of pairs. The only three in oxides (Ga₂O₃ and ZnO) were all about 0.4 eV too shallow (34 to 71% of their depth). HSE06's gaps of GaN and AlN are 8% too narrow, and the other hybrids' 5 to 16% too wide. Oxides' gaps may be further off.", "relaxation_energies": "Missed. 20 were too large by 0.17 eV on average (53% of the measured mean), as an offset and not a factor, and the other hybrids' were larger still. In GaN about 0.07 eV of that comes from how the measured ones are defined. Changes within a host were good to 28%, and those over 0.1 eV had the right sign in 96% of pairs. Ten phonon energies were 37% too low, largely as they leave out the ions beyond the cell.", "light": "Missed. All 16 energies were too low, by 0.45 eV on average (17%; DD-r²SCAN's missed by 12% and HISS's by 11%) and by up to 1.3 in ZnO, though changes over 0.2 eV within a host all had the right sign. Ten widths in GaN were within 11% on average, but their order was unreliable.", "cross_sections": "Missed badly. 30 of 44 got a value. The 16 that release under three times their relaxation energy were off by a median factor of 10, and by up to 10⁵. The other 14 were off by a median factor of about 6,000, and by up to 10¹⁰ or more, nearly all too low, as were all 7 at attractive centres.", "barriers": "Missed. The cross-sections' own had a value for only 11, which missed by 0.02 eV on average, or as much as their size. Of the 16 classical barriers on the curves, 8 were under 0.1 eV, and the rest were 0.12 to 2.3 eV. So a high barrier or a small cross-section here doesn't show that the real capture is slow."}, "known_error": "A random sample, of 69 levels of 25 defects, was repeated in HSE06 in a cell about twice as large, at one k-point. In gaps over 2 eV the levels moved by 0.3% of the gap on average, the relaxation energies by 1.5% of their mean and the barriers by 5% of theirs. In narrower gaps those were 1.3%, 7% and 27%, the last mostly in a few cases. Cross-sections typically moved under twofold, but at worst by over 10⁵ (in Ge). By the later, fuller set of those repeats, about one in nine distances between the minima, and one in seven Huang–Rhys factors, moved by 10% or more. Searching 26 crossings in all coordinates changed their barriers by about 20% of their mean, and lowered 5 by over 0.1 eV. In a small cell, VASP's HSE06 repeated 172 sums of the two relaxation energies to 0.3% of their mean in the wider gaps, and to 0.5% in the narrower. In one more it ended in another electronic state, and was 55% higher. A barrier that rests on an extended curve is rough. Searching 61 defects again, with three times the random moves, found a lower state at 7 of their 183 stable charges (4%).", "definitions": "Q is the mass-weighted distance along the straight line from the higher charge's minimum (x = 0) to the lower's (x = 1). A charge's relaxation energy is its energy at the other's structure above its own minimum. Its phonon energy is from the cell's curvature along Q about that minimum, and its Huang–Rhys factor counts the phonons in its relaxation. A barrier on the curves is the least classical energy at which the two states meet, with the carrier at its band's edge. Tunnelling or a crossing off the line can make a real activation energy far lower, and a repulsive centre's field adds to it. Marcus's is (released − λ)²/4λ, for the mean relaxation energy λ, where the two are within twofold. A capture is inverted if it releases more than the final charge's relaxation energy. Light's energies are vertical ones, between the level and that band's edge. They're given where they lie in the gap and both charges keep the carrier on the defect, and don't show that it glows. A width is at half height, for a Gaussian. It takes one vibration along the line for all those in the cell, and so is narrower than they would give wherever soft and stiff ones both take part. A cross-section is for direct capture by many phonons alone, into one final structure, and is the coefficient over √(3kT/m), with the density-of-states mass. It leaves out capture through excited or hydrogen-like states, other vibrations, Auger capture and light, so a real one can be far larger. The carrier is taken to be in its band, though many oxides trap holes by themselves. A host's atom between the sites, with an empty site beside it, has sometimes just swung aside by about 1 Å, with its bonds whole. A small v is a vacancy.", "notes_with_values_in_HSE06_unless_they_name_another_method": ["In this host HSE06 traps a hole with no defect, about 0.11 eV from its band's edge. So a defect binds one only by as much as its level is deeper than that.", "Some of these results are doubtful; see the notes after them."], "band_gap_eV": {"HSE06": 5.72, "DD-r²SCAN": 6.58, "HISS": 6.58, "r²SCAN": 4.59}, "level_above_valence_band_eV": {"HSE06": 2.09, "DD-r²SCAN": 2.56, "HISS": 2.66, "r²SCAN": 1.31}, "distance_between_the_minima_u½Å": {"HSE06": 2.94, "DD-r²SCAN": 2.95, "HISS": 2.9, "r²SCAN": 2.89}, "longest_move_of_an_atom_Å": {"HSE06": 0.27, "DD-r²SCAN": 0.27, "HISS": 0.26, "r²SCAN": 0.27}, "part_of_each_relaxation_energy_from_ions_beyond_the_cell_eV": 0.28, "states": [{"charge": 2, "net_spin_μB": 1, "structure_in_HSE06": "One Si lies 0.95 Å from a 7-fold site of Hf, with 3 O at 1.60 to 1.62 Å and 1 N at 1.80 Å. One N lies 0.99 Å from a 7-fold site of Hf, with 2 O at 1.29 to 1.33 Å and 1 Si at 1.80 Å. Those two atoms are 1.80 Å apart.", "relaxation_energy_eV": {"HSE06": 1.58, "DD-r²SCAN": 1.67, "HISS": 1.72, "r²SCAN": 1.41}, "phonon_energy_meV": {"HSE06": 34, "DD-r²SCAN": 35, "HISS": 36, "r²SCAN": 34}, "Huang_Rhys_factor": {"HSE06": 41.0, "DD-r²SCAN": 43.0, "HISS": 43.0, "r²SCAN": 37.0}}, {"charge": 1, "net_spin_μB": 0, "structure_in_HSE06": "One Si lies 0.80 Å from a 7-fold site of Hf, with 3 O at 1.61 to 1.64 Å and 1 N at 1.79 Å. One N lies between the sites, with 2 O at 1.40 to 1.45 Å, 1 Si at 1.79 Å and 1 Hf at 2.80 Å. Those two atoms are 1.79 Å apart.", "relaxation_energy_eV": {"HSE06": 1.59, "DD-r²SCAN": 1.66, "HISS": 1.66, "r²SCAN": 1.52}, "phonon_energy_meV": {"HSE06": 39, "DD-r²SCAN": 40, "HISS": 40, "r²SCAN": 38}, "Huang_Rhys_factor": {"HSE06": 37.0, "DD-r²SCAN": 38.0, "HISS": 38.0, "r²SCAN": 36.0}}], "electron_capture": {"reaction": "Si_Hf–N_i(+2) + e⁻ → Si_Hf–N_i(+1)", "centre": "attractive", "energy_released_eV": {"HSE06": 3.63, "DD-r²SCAN": 4.02, "HISS": 3.92, "r²SCAN": 3.28}, "Marcus's_barrier_eV": {"HSE06": 0.66, "DD-r²SCAN": 0.83, "HISS": 0.73, "r²SCAN": 0.56}, "emitted_light_eV": {"HSE06": 2.04, "DD-r²SCAN": 2.36, "HISS": 2.26, "r²SCAN": 1.76}, "its_width_at_0_K_eV": {"HSE06": 0.57, "DD-r²SCAN": 0.58, "HISS": 0.59, "r²SCAN": 0.56}, "absorbed_light_that_frees_the_carrier_eV": {"HSE06": 5.22, "DD-r²SCAN": 5.69, "HISS": 5.63}, "doubts_on_the_cross_section": "An attractive centre often captures much faster through its hydrogen-like states.", "direct_multiphonon_cross_section_at_300_K_cm²": {"HSE06": 5.1e-23, "DD-r²SCAN": "under 1e-24", "HISS": 1.8e-24, "r²SCAN": 5.4e-21}, "in_HSE06": {"coupling_eV_per_u½Å": 0.012, "coupling_taken_at": "Si_Hf–N_i(+1)", "Sommerfeld_factor_at_300_K": 21.0, "coefficient_at_300_K_cm³_per_s": 4.8e-16, "cross_section_cm²": {"150 K": 6e-24, "450 K": 6.3e-22}, "its_activation_energy_near_300_K_eV": 0.13}}, "hole_capture": {"reaction": "Si_Hf–N_i(+1) + h⁺ → Si_Hf–N_i(+2)", "centre": "repulsive", "energy_released_eV": {"HSE06": 2.09, "DD-r²SCAN": 2.56, "HISS": 2.66, "r²SCAN": 1.31}, "barrier_on_the_curves_eV": {"HSE06": 0.05, "r²SCAN": 0.0}, "Marcus's_barrier_eV": {"HSE06": 0.04, "DD-r²SCAN": 0.12, "HISS": 0.14, "r²SCAN": 0.0}, "emitted_light_eV": {"HSE06": 0.5, "DD-r²SCAN": 0.89, "HISS": 0.94}, "its_width_at_0_K_eV": {"DD-r²SCAN": 0.62, "HISS": 0.65}, "absorbed_light_that_frees_the_carrier_eV": {"HSE06": 3.68, "DD-r²SCAN": 4.22, "HISS": 4.32, "r²SCAN": 2.83}, "doubts_on_the_cross_section": "With the coupling at Si_Hf–N_i(+1) instead, HSE06 gives 3.4e-21 cm².", "direct_multiphonon_cross_section_at_300_K_cm²": {"HSE06": 4.2e-19, "DD-r²SCAN": 3.3e-20, "HISS": 3.2e-20, "r²SCAN": 1.3e-18}, "its_range_among_the_hybrids_in_decades": 1.1, "in_HSE06": {"coupling_eV_per_u½Å": 0.0059, "coupling_taken_at": "Si_Hf–N_i(+2)", "Sommerfeld_factor_at_300_K": 0.0014, "coefficient_at_300_K_cm³_per_s": 2.8e-12, "cross_section_cm²": {"150 K": 4.4e-20, "450 K": 1.3e-18}, "its_activation_energy_near_300_K_eV": 0.08}}, "agreement_between_methods": {"the_level_lies": {"in the gap's lower half": "HSE06, DD-r²SCAN, HISS and r²SCAN"}, "the_lower_barrier_on_the_curves_is": {"the hole's": "HSE06, DD-r²SCAN, HISS and r²SCAN"}, "the_electron's_capture_is": {"inverted": "HSE06, DD-r²SCAN, HISS and r²SCAN"}, "the_hole's_capture_is": {"inverted": "HSE06, DD-r²SCAN and HISS", "not inverted": "r²SCAN"}, "range_of_λ_among_the_hybrids_as_percent_of_its_mean": 6}, "atoms_in_HSE06": {"orbital_that_takes_the_carrier": "By Löwdin's projections at x = 0.5 and one k-point, which can make like atoms differ, it has 48% on N1 (mostly p), 21% on O1 (mostly p), 8% on O2 (mostly p) and 6% on O6 (mostly p), and 1% on the half of the atoms that is furthest from the defect.", "bonds_and_near_distances_that_change_most_Å_from_+2_to_+1": ["Hf4–N1 3.286 → 2.958", "Hf1–N1 2.980 → 2.803", "O2–N1 1.334 → 1.447", "O1–N1 1.287 → 1.395", "Hf3–O1 2.199 → 2.111", "Hf2–O2 2.309 → 2.228"], "columns": "atom | place at x = 0, in Å from the defect's middle | move to x = 1, in Å | moments at x = 0 and 1, in μB | Bader charges likewise", "nearest_atoms": ["N1 | 0.19 0.87 0.11 | -0.20 0.18 -0.04 | 0.50 0.00 | -0.01 -0.40", "Si1 | -0.19 -0.87 -0.11 | -0.02 0.15 0.00 | 0.02 0.00 | 3.28 3.26", "O1 | 0.85 1.54 -0.77 | 0.09 -0.07 -0.09 | 0.23 0.00 | -0.77 -0.91", "O2 | 0.59 1.03 1.38 | -0.04 -0.04 0.03 | 0.10 0.00 | -0.83 -0.94", "O3 | 1.33 -1.23 0.20 | -0.02 0.07 -0.04 | 0.02 0.00 | -1.55 -1.55", "O4 | -0.86 -1.38 -1.48 | -0.01 0.03 0.01 | 0.00 0.00 | -1.58 -1.58", "O5 | -1.22 -1.40 1.02 | -0.01 0.04 -0.01 | 0.00 0.00 | -1.58 -1.57", "O6 | -2.06 1.32 1.01 | -0.18 0.04 0.08 | 0.04 0.00 | -1.36 -1.36", "O7 | -1.51 1.22 -1.92 | -0.03 0.01 -0.03 | 0.00 0.00 | -1.37 -1.36", "Hf1 | -0.87 2.32 2.49 | 0.02 -0.04 -0.04 | 0.01 0.00 | 2.77 2.78", "Hf2 | 2.27 -0.40 2.04 | -0.05 0.04 -0.04 | 0.02 0.00 | 2.77 2.77", "Hf3 | 2.69 2.72 -0.58 | -0.05 -0.03 -0.01 | 0.01 0.00 | 2.76 2.77", "Hf4 | -2.51 2.60 -0.58 | 0.05 -0.04 0.02 | 0.00 0.00 | 2.79 2.79"]}, "curves_in_HSE06": {"columns": "x | Q in u½Å | the cell's energy in eV above its own minimum, of Si_Hf–N_i(+2) | of Si_Hf–N_i(+1). Brackets mark a point that the curve leaves out, as one charge's electrons are changing their state there or before it, and a dash one that wasn't obtained.", "points": ["-1.50 | -4.39 | 2.627 | (5.630)", "-1.11 | -3.25 | 1.413 | 4.260", "-0.72 | -2.10 | 0.592 | 3.108", "-0.33 | -0.97 | 0.130 | 2.099", "0.00 | 0.00 | 0.000 | 1.306", "0.25 | 0.73 | 0.078 | 0.783", "0.50 | 1.47 | 0.320 | 0.367", "0.75 | 2.20 | 0.731 | 0.095", "1.00 | 2.94 | 1.301 | 0.000", "1.31 | 3.83 | 2.169 | 0.148", "1.61 | 4.74 | (2.890) | 0.599", "1.94 | 5.70 | – | 1.389", "2.30 | 6.75 | – | 2.577"]}, "host_crystal": {"primitive_cell_Å": ["5.1136 0.0000 -0.0068", "0.0000 5.1816 0.0000", "-0.8647 0.0000 5.2237"], "supercell_matrix": [[-1, 2, -1], [1, 2, 1], [2, -1, -1]], "nearest_image_Å": 12.4, "means_over_directions_in_r²SCAN": {"optical_permittivity": 4.55, "static_permittivity": 17.6, "mean_longitudinal_optical_phonon_meV": 83}, "masses_of_one_band_and_valley_in_HSE06": {"electron": {"density_of_states": 1.6, "harmonic_mean": 1.3}, "hole": {"density_of_states": 3.1, "harmonic_mean": 2.7}}}, "notes_on_the_results": {"notes_with_values_in_HSE06_unless_they_name_another_method": ["This Si_Hf–N_i(+2) lies 0.29 eV above the lowest that was found at that charge, and so is metastable. The level between the two charges' lowest states is at 2.38 eV from the valence band's edge."]}, "run_times": ["HSE06 relaxation and search for lower electronic states in our DFT code, 4 runs (145 atoms): 29 to 41 s each on one H100.", "HSE06 in our DFT code: both charges' relaxations, the points of both curves, and the searches for lower electronic states (145 atoms): 220 s on one H100.", "HSE06 relaxation of the perfect supercell, and band edges in the primitive cell, in our DFT code (144 atoms): 19 s on one H200.", "HSE06 electron–phonon couplings with the band edges in our DFT code (145 atoms): 161 s on one H100.", "DD-r²SCAN in our DFT code: both charges' relaxations, the points of both curves, and the searches for lower electronic states (145 atoms): 279 s on one H100.", "DD-r²SCAN relaxation of the perfect supercell, and band edges in the primitive cell, in our DFT code (144 atoms): 17 s on one H200.", "HISS in our DFT code: both charges' relaxations, the points of both curves, and the searches for lower electronic states (145 atoms): 274 s on one H100.", "HISS relaxation of the perfect supercell, and band edges in the primitive cell, in our DFT code (144 atoms): 49 s on one H200.", "r²SCAN in our DFT code: both charges' relaxations, the points of both curves, and the searches for lower electronic states (145 atoms): 1,371 s on 32 vCPUs (AMD EPYC 9755).", "r²SCAN relaxation of the perfect supercell, and band edges in the primitive cell, in our DFT code (144 atoms): 20 s on 32 vCPUs (AMD EPYC)."]}